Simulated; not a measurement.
{"formula": "HfNbAl4", "space_group": "F-43m", "property": "Bader charges", "method": {"name": "r²SCAN, with Bader's analysis of the density", "program": "our DFT code", "known_error": "In our tests on over 100 crystals, our DFT code's and VASP's mean charges of an element differed by 0.01 e in the median, and by about 0.3 e at most, in perchlorates, where our DFT code's match a calculation with all the electrons."}, "notes": ["A Bader charge is not an oxidation state: in a salt it's usually smaller, and in an alloy it also counts how the atoms share the space.", "Our own script averages the atoms' charges, and gives any maximum of the density on a bond between two like atoms of a non-metal or metalloid to those atoms.", "Electrons between the atoms, as in an electride, count as an atom's unless the density has a maximum there.", "The values leave out spin–orbit coupling."], "values": {"mean_charges_e": {"Hf": 1.06, "Nb": 0.16, "Al": -0.3}, "mean_basin_volumes_Å3": {"Hf": 16.3, "Nb": 19.5, "Al": 15.7}}, "structure": {"cell": {"a": 7.33}, "sites": [["Hf", "4a", 0, 0, 0], ["Nb", "4c", 0.25, 0.25, 0.25], ["Al", "16e", 0.6254, 0.6254, 0.6254]], "relaxed_in": "r²SCAN", "starting_structure": "a calculated one from the Alexandria database"}, "ground_state": {"method": "r²SCAN", "program": "our DFT code", "energy_above_hull_meV_per_atom": 54, "magnetic_order": "none"}, "run_times": {"this_property": ["Our DFT code, r²SCAN single point with Bader charges (6 atoms, 1,024 k-points): 17 s on 4 vCPUs (AMD EPYC)."]}}